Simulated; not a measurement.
{"formula": "Mg7Ni2In2", "space_group": "Immm", "property": "electric field gradients and quadrupole couplings", "method": {"name": "r²SCAN", "program": "our DFT code", "known_error": "In our tests on 74 crystals, 83 quadrupole couplings of various elements lay typically 10% from the measured ones, and within 25% four times in five, though small ones can be far off."}, "notes": ["The gradients are for atoms at rest. Vzz is the tensor's principal value of largest size. A coupling is the size of eQVzz/h, for the isotope's tabulated quadrupole moment Q (Stone, IAEA, INDC(NDS)-0833, 2021). A site's number counts its element's sites in the structure's order.", "Spin–orbit coupling is left out, which can move the gradients at and beside In. In our tests it moved some heavy elements' by next to nothing, and Bi's in Bi₂Se₃ by over half.", "The gradient at Ni is less sure than the known error says. In our repeats of gradients over 0.3 × 10²¹ V/m² that passed our other checks, our DFT code's and VASP's sizes differed by over a quarter at 17 of 48 sites of Ni and 12 of 44 of Ir, against 4% of all others."], "caution": "Some of these results are doubtful; see the notes after them.", "structure": {"cell": {"a": 4.528, "b": 8.779, "c": 10.636}, "sites": [["Mg", "2a", 0, 0, 0], ["Mg", "4j", 0.5, 0, 0.1517], ["Mg", "8l", 0, 0.2721, 0.1429], ["Ni", "4h", 0, 0.2597, 0.5], ["In", "4i", 0, 0, 0.3562]], "relaxed_in": "r²SCAN", "starting_structure": "a calculated one from the Alexandria database"}, "values": {"sites": {"Mg1": {"Vzz_1e21_V_per_m2": 1.59, "asymmetry": 0.21, "isotope": "25Mg", "quadrupole_coupling_size_MHz": 7.64, "highest_NQR_line_MHz": 2.27}, "Mg2": {"Vzz_1e21_V_per_m2": 0.93, "asymmetry": 0.29, "isotope": "25Mg", "quadrupole_coupling_size_MHz": 4.46, "highest_NQR_line_MHz": 1.32}, "Mg3": {"Vzz_1e21_V_per_m2": 1.4, "asymmetry": 0.57, "isotope": "25Mg", "quadrupole_coupling_size_MHz": 6.74, "highest_NQR_line_MHz": 1.91}, "Ni": {"Vzz_1e21_V_per_m2": 0.97, "asymmetry": 0.03, "isotope": "61Ni", "quadrupole_coupling_size_MHz": 3.79, "highest_NQR_line_MHz": 1.9}, "In": {"Vzz_1e21_V_per_m2": -6.54, "asymmetry": 0.29, "Vzz_axis": "along b", "isotope": "115In", "quadrupole_coupling_size_MHz": 122, "highest_NQR_line_MHz": 20.2}}}, "ground_state": {"method": "r²SCAN", "program": "our DFT code", "energy_above_hull_meV_per_atom": 60, "magnetic_order": "none"}, "notes_on_the_results": {"notes": ["By Löwdin's projections, In's p orbital along the axis of Vzz holds 1.20 electrons, and the two across it 1.08 each on average. These counts move charge from anions to cations, so they compare only between sites with like neighbours, and to about 0.03 electron. In our tests an imbalance of under 0.2 electron followed the gradient poorly.", "At Mg1, Mg2, Mg3 and Ni, a coarser mesh of k-points may change the gradient by up to a quarter, or by 0.04 × 10²¹ V/m² where it is small."]}, "run_times": {"this_property": ["Our DFT code, r²SCAN single point with electric field gradients (11 atoms, 864 k-points): 19 s on 16 vCPUs (AMD EPYC).", "Our DFT code, r²SCAN single point with electric field gradients (11 atoms, 432 k-points): 29 s on 4 vCPUs (AMD EPYC).", "Our DFT code, r²SCAN single point (11 atoms, 432 k-points): 34 s on 4 vCPUs (AMD EPYC).", "Together these used 9.3 vCPU-minutes."]}}